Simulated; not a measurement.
{"property": "binding of a point defect to a dislocation", "host": "GaP", "host_structure": "zinc-blende", "dislocation": "perfect screw dislocation", "burgers_vector": "1/2⟨110⟩, 3.86 Å long", "line": "⟨110⟩", "form": "glide set, reconstructed with a double period, which in r²SCAN lies 0.04 eV/Å above the lowest form found", "defect": "Si in place of Ga", "series": ["Substitutes for Ga, and its vacancy, at the perfect screw dislocation (glide set) in GaP, by defect", "Si in place of Ga at the dislocations of GaP, by dislocation"], "definition": "The defect's energy in the perfect crystal less that at its best place found at the core, each over the same cell without it, so that a positive value means attraction. The defect is defined by the atoms added and removed, and may take any shape. The main value has the Fermi level at the middle of each method's own gap, and on each side the charge that HSE06 makes stable there, among those found. The cores' own bands keep their filling.", "cell": "A periodic cell of 576 atoms, 15.4 Å long along the line, has two straight dislocations of opposite sign. Each lies 19 Å from the nearest other, and the cell was strained to cancel its mean stress, except along the line. They were begun undissociated, and the cell is too small for widely split partials. One dislocation takes the defect.", "method": "Plane-wave PAW DFT in our DFT code, at 0 K, with no vibrations or spin–orbit coupling. Every run has a cutoff of 330 eV (the middle of its fade, and below the program's default for many elements) and Gaussian smearing of 0.01 eV. r²SCAN relaxed the structures, at its own lattice. The values in HSE06 and a dielectric-dependent r²SCAN hybrid (10.7% exact exchange, which is 1/ε∞ in r²SCAN) are single points on those. Each supercell's energy follows our DFT code's search for lower electronic states, magnetic ones included. The reference is a perfect supercell of 576 atoms with the same length along the line. Forces are under 0.02 eV/Å, at the k-point (¼, ¼, ¼). Charged cells have Kumagai and Oba's correction, with r²SCAN's static permittivity (a mean of 11.4), and the two cells are aligned by the potential at the atoms farthest from the cores. A charge counts only where our own test finds its carriers bound to the defect, and not spread through the cell or along a core. A carrier that only a hybrid's own relaxation would trap is missed.", "search": "At the core the learned potential PET-MAD made 63 relaxations, from unlike sites and from random leaps. At each charge of the main search another learned potential relaxed 43 starts. DFT relaxed 23 structures: the lowest of those and some sites picked for their strain or bonding, and at other charges its own lowest and some with a bond opened. The perfect crystal was searched likewise, with 7 in DFT.", "known_errors": "This kind of calculation missed its small check against measurements. In Si, r²SCAN binds neutral O 44% and neutral B 90% more strongly than measured, and neutral Au 53% more weakly, though measurements average over sites. A weaker check of sites, mostly against images of nitride alloys, passed with 9 of 10: in eight cases in GaN, AlN and diamond (four from one experiment) r²SCAN puts the solute on the observed side of the core, as its size alone would, and in GaN it picks the dislocation that gathers more Al, but not the one that gathers more Mg. Binding energies in other hosts, and the charge levels, are unchecked. In 15 repeats, a cell with 1.8 times the atoms changed r²SCAN's binding by 0.025 eV (3%) on average, and by up to 0.08 eV (20%) for a charged dopant in GaAs. In 5, a longer line changed it by 0.016 eV (1%) on average. In 29 random cases, two searches from different seeds, one twice as wide and neither with exchanges of atoms, gave main values within 0.05 eV in 25. For a vacancy and an interstitial in SiC they differed by 0.6 and 0.7 eV (19 and 66%). In 6 cases the energy at some charge differed by over 0.1 eV, so the other charges and the levels are less sure. On 67 bindings in 14 semiconductors, r²SCAN in VASP differed by 0.024 eV (2%) on average, and at most by 0.18 eV (43%), for Cu in InP. That leaves out five in which VASP ended in another spin state, and those in which it gave no value. In 58 tests of r²SCAN, PBEsol and RPBE on small cells, these settings gave forces within 0.5% of those at 600 eV with the default cores.", "charge": {"at_the_core": 1, "in_the_perfect_crystal": 1}, "binding_energy_eV": {"r²SCAN": 0.19, "HSE06": 0.2, "dielectric-dependent r²SCAN hybrid": 0.2}, "agreement": "All find attraction. They span 0.01 eV, or 5% of their mean size.", "by_charge": {"+1": {"r²SCAN at the core": "4 P at 2.25–2.31 Å, 0.0 μB", "r²SCAN in the perfect crystal": "4 P at 2.29 Å, 0.0 μB", "binding_eV": {"r²SCAN": 0.19, "HSE06": 0.2}}, "0": {"r²SCAN at the core": "3 P + 1 Ga at 2.22–2.59 Å, 1.0 μB", "r²SCAN in the perfect crystal": "leaves electrons in a band"}, "−1": {"r²SCAN at the core": "3 P + 1 Ga at 2.19–2.53 Å, 0.0 μB", "r²SCAN in the perfect crystal": "3 P at 2.28 Å, 0.0 μB, and metastable, as freeing carriers to a band gains 0.39 eV"}, "−2": {"r²SCAN at the core": "changes the other dislocation's bonds, probably by passing carriers to it", "r²SCAN in the perfect crystal": "not calculated"}, "−3": {"r²SCAN at the core": "leaves electrons in a band", "r²SCAN in the perfect crystal": "leaves electrons in a band"}}, "charge_levels": {"about": "Transitions between the charges that count, in eV above the perfect crystal's valence edge, so with no shallow, hydrogen-like ones. HSE06 has only the charges that r²SCAN makes stable, or nearly so, in or near its gap, at the core or in the crystal. The core's are given only within the window in which the clean core stays neutral, as judged by the clean array's bands and by opening a bond to trap two carriers. Here it's narrowed by a deeper trap, which separate runs found by relaxing a guest's charged form without the guest.", "r²SCAN": {"crystal's_gap": 1.85, "in_the_perfect_crystal": "none found", "window": [0.16, 1.29], "at_the_core": {"+1/0": 0.8, "0/−1": 1.05}, "binding_eV_with_the_Fermi_level_at_the_window's_ends": [0.19, 0.92]}, "HSE06": {"crystal's_gap": 2.23, "in_the_perfect_crystal": "none found", "window": [0.4, 1.68], "at_the_core": {"+1/0": 1.18, "0/−1": 1.3}, "binding_eV_with_the_Fermi_level_at_the_window's_ends": [0.2, 1.08]}}, "by_place": {"about": "r²SCAN's binding at each unlike place that it relaxed, with the charge +1 there and in the perfect crystal.", "columns": ["x from the core's middle (Å)", "y", "the clean site's volume (% over the crystal's)", "nearest atoms", "binding (eV)"], "rows": [[-4.3, 0.6, -3.0, "4 P at 2.25–2.31 Å", 0.19], [-2.1, 3.8, -2.8, "4 P at 2.25–2.31 Å", 0.19], [-1.1, 0.7, 8.1, "3 P + 1 Ga at 2.26–2.72 Å", 0.15], [-1.1, 0.8, 8.3, "3 P + 1 Ga at 2.26–2.72 Å", 0.15], [-4.2, 0.6, 0.5, "4 P at 2.26–2.32 Å", 0.06], [9.4, -8.9, 0.2, "4 P at 2.29 Å", 0.0, "between the dislocations"]]}, "structures_in_r²SCAN": {"about": "Of the main states. Atoms are given in Å from the guest, with z along the line, and at the core y normal to {111}. The crystal's nearest neighbours are 2.36 Å apart. A Löwdin charge depends on its basis, and suits only a comparison of the two places.", "clean_core": {"period_ang": 7.71, "in_7.71_ang_of_line": {"rings_of_3_4_5_or_7_atoms": {"5": 4, "7": 8}, "atoms_without_their_four_usual_neighbours": {"Ga bonded to 1 Ga and 3 P": 2, "P bonded to 3 Ga and 1 P": 2}}, "shortest_and_longest_bonds_ang": {"Ga–P": [2.3, 2.52], "P–P": [2.3, 2.3], "Ga–Ga": [2.62, 2.62]}, "least_and_greatest_bond_angle_deg": [91, 127]}, "at_the_core": {"ang_from_the_core's_middle": 4.4, "clean_site's_Voronoi_volume_percent_over_the_crystal's": -3.0, "clean_site's_neighbours": {"P": 4}, "electron's_potential_energy_at_the_clean_site_over_the_far_atoms'_eV": 0.13, "nearest_atoms": "4 P at 2.25–2.31 Å", "ang_off_its_site": 0.02, "host_atoms_that_moved_over_0.3_bonds": 0, "Lowdin_charge_e": 0.47, "moment_added_to_the_cell_muB": 0.0, "charge_correction_eV": 0.07, "atoms": ["Si 0.00 0.00 0.00", "P 1.08 -0.79 -1.81", "P -2.12 -0.78 0.09", "P 0.02 2.29 -0.27", "P 1.19 -0.71 1.85", "Ga 3.30 0.15 1.02", "Ga 3.27 0.10 -1.58", "Ga 1.32 -3.16 -1.32", "Ga -1.11 3.13 1.65", "Ga -3.26 0.01 -1.90", "Ga -2.03 -3.17 0.43", "Ga -3.25 0.00 2.01", "Ga 0.08 0.04 3.83", "Ga 0.08 0.04 -3.89", "Ga 2.26 3.22 -0.57", "Ga -1.11 3.13 -2.23", "Ga 1.29 -3.12 2.47"]}, "in_the_perfect_crystal": {"nearest_atoms": "4 P at 2.29 Å", "ang_off_its_site": 0.0, "host_atoms_that_moved_over_0.3_bonds": 0, "Lowdin_charge_e": 0.47, "moment_added_to_the_cell_muB": 0.0, "charge_correction_eV": 0.07, "atoms": ["Si 0.00 0.00 0.00", "P -2.15 -0.76 0.00", "P 0.00 2.29 0.00", "P 1.08 -0.76 1.87", "P 1.08 -0.76 -1.87", "Ga -1.12 3.13 1.95", "Ga -3.33 0.02 -1.95", "Ga -3.33 0.02 1.95", "Ga 3.35 0.02 1.91", "Ga -1.12 3.13 -1.95", "Ga 1.10 -3.16 -1.91", "Ga 2.25 3.13 0.00", "Ga 1.10 -3.16 1.91", "Ga 3.35 0.02 -1.91", "Ga -2.20 -3.17 0.00", "Ga -0.02 0.02 3.86", "Ga -0.02 0.02 -3.86"]}}, "run_times": ["r²SCAN relaxation of the host alone in the dipole's cell, with a search for lower electronic states, in our DFT code (576 atoms): 46 s on one H200.", "a search of a defect's sites and shapes, with the learned potential PET-MAD, 2 runs (576 atoms): 162 to 246 s each on 16 vCPUs (Intel Xeon).", "r²SCAN relaxation of the defect in the dipole's cell, with a search for lower electronic states, in our DFT code, 23 runs (576 atoms): 42 to 411 s each on one H100.", "relaxations with a learned potential, and not DFT, 9 runs (576 atoms): 5 to 10 s each on one shared H100.", "HSE06 single point of the defect in the dipole's cell, with a search for lower electronic states, in our DFT code, 3 runs (576 atoms): 88 to 100 s each on one H100.", "HSE06 single point of the host alone in the dipole's cell, with a search for lower electronic states, in our DFT code (576 atoms): 79 s on one H200.", "r²SCAN relaxation of carriers that the clean core traps, in the dipole's cell, with a search for lower electronic states, in our DFT code, 4 runs (576 atoms): 43 to 82 s each on one H200.", "HSE06 single point of carriers that the clean core traps, in the dipole's cell, with a search for lower electronic states, in our DFT code (576 atoms): 101 s on one H100.", "HSE06 single point of carriers that the clean core traps, in the dipole's cell, with a search for lower electronic states, in our DFT code, 2 runs (576 atoms): 78 to 92 s each on one H200.", "dielectric-dependent r²SCAN hybrid single point of the defect in the dipole's cell, with a search for lower electronic states, in our DFT code (576 atoms): 119 s on one H100.", "dielectric-dependent r²SCAN hybrid single point of the host alone in the dipole's cell, with a search for lower electronic states, in our DFT code (576 atoms): 114 s on one H200.", "r²SCAN relaxation of the host alone in the perfect supercell, with a search for lower electronic states, in our DFT code (576 atoms): 35 s on one H200.", "r²SCAN relaxation of the defect in the perfect supercell, with a search for lower electronic states, in our DFT code, 7 runs (576 atoms): 42 to 114 s each on one H100.", "HSE06 single point of the defect in the perfect supercell, with a search for lower electronic states, in our DFT code, 2 runs (576 atoms): 91 to 101 s each on one H100.", "HSE06 single point of the host alone in the perfect supercell, with a search for lower electronic states, in our DFT code (576 atoms): 79 s on one H200.", "dielectric-dependent r²SCAN hybrid single point of the defect in the perfect supercell, with a search for lower electronic states, in our DFT code (576 atoms): 126 s on one H100.", "dielectric-dependent r²SCAN hybrid single point of the host alone in the perfect supercell, with a search for lower electronic states, in our DFT code (576 atoms): 112 s on one H200."]}